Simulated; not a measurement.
{"formula": "Na2Co5Mo4O16Cl4", "space_group": "P-1", "property": "Bader charges", "method": {"name": "r²SCAN+U (U = 2.3 eV on Co and 2.7 eV on Mo), with Bader's analysis of the density", "program": "our DFT code", "known_error": "In our tests on over 100 crystals, our DFT code's and VASP's mean charges of an element differed by 0.01 e in the median, and by about 0.3 e at most, in perchlorates, where our DFT code's match a calculation with all the electrons."}, "notes": ["Sites are numbered by element in the order of the structure's list, and are given only where an element's atoms differ by 0.05 e or more.", "A Bader charge is not an oxidation state: in a salt it's usually smaller, and in an alloy it also counts how the atoms share the space.", "Our own script averages the atoms' charges, and gives any maximum of the density on a bond between two like atoms of a non-metal or metalloid to those atoms.", "The remaining notes are on the crystal's structure and ground state.", "The crystal's structure is within 0.1 Å of space group C2/m.", "In our tests on oxides, the gap in r²SCAN with a U missed measured ones by 0.5 eV on average, and was about as often too wide as too narrow.", "r²SCAN+U can choose the wrong magnetic order, or give one to a crystal that really has none.", "With a U, an order of the d orbitals can distort a crystal far more than it really does."], "caution": "The crystal's structure or ground state is in some doubt; see the notes after the results.", "structure": {"cell": {"a": 6.95, "b": 6.95, "c": 10.644, "alpha": 75.02, "beta": 75.2, "gamma": 79.4}, "sites": [["Na", "2i", 0.3269, 0.3288, 0.0097], ["Co", "1a", 0, 0, 0], ["Co", "2i", 0.0863, 0.4432, 0.6341], ["Co", "2i", 0.4435, 0.0855, 0.6343], ["Mo", "2i", 0.0397, 0.0408, 0.3085], ["Mo", "2i", 0.4462, 0.447, 0.3459], ["O", "2i", 0.057, 0.7361, 0.638], ["O", "2i", 0.0963, 0.0997, 0.1324], ["O", "2i", 0.1393, 0.1389, 0.6301], ["O", "2i", 0.1885, 0.5154, 0.4167], ["O", "2i", 0.264, 0.9438, 0.361], ["O", "2i", 0.3945, 0.3939, 0.6285], ["O", "2i", 0.4745, 0.476, 0.177], ["O", "2i", 0.4849, 0.8112, 0.5832], ["Cl", "2i", 0.029, 0.6398, 0.1246], ["Cl", "2i", 0.3602, 0.9687, 0.8755]], "relaxed_in": "r²SCAN+U (U = 2.3 eV on Co and 2.7 eV on Mo)", "starting_structure": "a calculated one from the Materials Project"}, "values": {"mean_charges_e": {"Na": 0.91, "Co": 1.44, "Mo": 2.77, "O": -1.08, "Cl": -0.72}, "charges_of_unlike_sites_e": {"Co1": 1.37, "Co2": 1.46, "Co3": 1.46, "O1": -1.04, "O2": -1.09, "O3": -1.13, "O4": -1.09, "O5": -1.04, "O6": -1.16, "O7": -0.98, "O8": -1.09}, "mean_basin_volumes_Å3": {"Na": 9.8, "Co": 9.5, "Mo": 10.9, "O": 15.2, "Cl": 30.3}}, "ground_state": {"method": "r²SCAN+U", "program": "our DFT code", "energy_above_hull_meV_per_atom": 1, "magnetic_order": "ferrimagnetic", "kind_of_order_is_decided_in_this_method": false}, "notes_on_the_results": {"notes": ["The remaining notes are on the crystal's structure and ground state.", "The crystal's relaxation began in space group C2/m with 31 atoms in the primitive cell, and didn't keep that symmetry.", "The magnetic order is undecided, since the lowest states are too close to rank with confidence.", "The gap depends on the order: in r²SCAN+U and on the same k-points, another state, with opposed spins and no net moment, has a gap that is 0.20 eV wider."]}, "run_times": {"this_property": ["Our DFT code, r²SCAN+U single point with Bader charges (31 atoms, 96 k-points, spin-polarised): 2.9 min on 16 vCPUs (AMD EPYC)."]}}